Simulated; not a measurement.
{"formula": "NbNiGa", "space_group": "F-43m", "property": "piezoelectric response", "method": {"name": "r²SCAN, from the Berry phases and stresses of strained cells, the Born charges and the vibrations at Γ, at 0 K", "program": "dft", "known_error": "In our tests of r²SCAN on three crystals like wurtzite, d₃₃ was 2 to 20% from the measured one, and a soft crystal's coefficients, or those whose electrons' and atoms' parts largely cancel, can be much further off."}, "notes": ["The coefficients are the independent ones of one domain, in Voigt's notation, with x along a and y in the plane of a and b. e is for a held strain, and d for a free crystal. Both change sign in the inverted crystal.", "The remaining notes are on the crystal's structure and ground state.", "In an intermetallic compound, boride, carbide or silicide of a transition metal, the gap in r²SCAN can be too wide as well as too narrow."], "structure": {"cell": {"a": 5.71}, "sites": [["Nb", "4a", 0, 0, 0], ["Ni", "4c", 0.25, 0.25, 0.25], ["Ga", "4b", 0.5, 0.5, 0.5]], "relaxed_in": "r²SCAN", "starting_structure": "a calculated one from the Alexandria database"}, "values": {"largest_longitudinal_e_C_per_m2": 0.13, "largest_longitudinal_d_pC_per_N": 0.7, "largest_shear_d_pC_per_N": 1.2, "size_of_hydrostatic_d_pC_per_N": 0.0, "largest_longitudinal_g_mV_m_per_N": 2.2, "largest_thickness_coupling_k2_percent": 0.0, "largest_shear_thickness_coupling_k2_percent": 0.0, "largest_clamped_film_e31f_C_per_m2": 0.13, "largest_harvesting_figure_GPa": 0.05, "e_C_per_m2": {"e14": 0.12}, "d_pC_per_N": {"d14": 1.2}, "elastic_constants_GPa": {"C11": 290, "C12": 112, "C44": 95.7}}, "ground_state": {"method": "r²SCAN", "program": "dft", "energy_above_hull_meV_per_atom": 0, "magnetic_order": "none"}, "notes_on_the_results": {"notes": ["The longitudinal e is largest in size along [111], at +0.13 C/m². Of that, −0.24 comes from the electrons with the atoms held, and +0.37 from the atoms' shifts, to which the vibration at 271 cm⁻¹ (71% Ni and 25% Nb, by kinetic energy) gives +0.24.", "A plate's most nearly longitudinal thickness vibration has a coupling k² of under 0.1%, however the plate is cut. A shear thickness vibration's k² is under 0.1% in any cut.", "In a film that its substrate holds in the plane, the transverse coefficient e₃₁,f, which is the charge on its faces for a stretch in the plane, is up to 0.13 C/m² in size, with the film's normal along (x, y, z) = (0.44, 0.44, 0.79). With that normal, e₃₁,f is −0.13 C/m² for a stretch along (x, y, z) = (0.71, −0.71, 0.00), against −0.05 for one across that. Of the −0.13, +0.23 comes from the electrons with the atoms held, and −0.36 from the atoms' shifts, to which the vibration at 271 cm⁻¹ (71% Ni and 25% Nb, by kinetic energy) gives −0.23. The harvesting figure e₃₁,f²/ε is up to 0.05 GPa, with the normal along (x, y, z) = (0.44, 0.44, 0.79), where the film's relative permittivity is 36.5.", "In size, the largest longitudinal d is 0.7 pC/N, along [111]. The largest voltage coefficient g of a plate with electrodes on its faces, which is d over the free crystal's permittivity, both along its normal, is 2.2 mV m/N, along [111]. The largest shear coefficient of any cut is 1.2 pC/N in size, with the field along [001], and the shear in the plane normal to the field. The crystal isn't polar, so an equal pressure on all sides gives no polarisation."]}, "run_times": {"this_property": ["r²SCAN DFPT Γ-point phonons, permittivity and Born charges with their ground state (3 atoms, 9×9×9 k-mesh, 14×14×14 k-mesh for the density and further k-points of its own for the field's response): 39 s on 4 vCPUs (AMD EPYC).", "r²SCAN single point with Berry-phase polarisation, 3 runs (3 atoms, 11×11×11 k-mesh): 6 to 13 s each on 4 vCPUs (AMD EPYC), summing to 31 s.", "Together these used 4.7 vCPU-minutes."]}}